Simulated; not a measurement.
{"formula": "WNi8", "space_group": "I4/mmm", "property": "magnetic moments under pressure", "method": {"name": "r²SCAN, from cells of slightly less and more volume with the shape and atoms relaxed, at 0 K", "program": "dft", "known_error": "In our tests of r²SCAN on three strongly magnetic metals, the net moment's fall with pressure was within 12% of the measured one in two of them, but three times too small in YFe₂, and in 29 crystals whose d ln m/d ln V was 1 or more, another meta-GGA found no magnetic order in half, and typically differed by a factor of two in the rest."}, "notes": ["The values leave out spin–orbit coupling."], "caution": "The crystal's structure or ground state is in some doubt; see the notes after the results.", "values": {"log_moment_slope_with_log_volume": 3.66, "hydrostatic_bulk_modulus_GPa": 240}, "structure": {"cell": {"a": 7.486, "c": 3.518}, "sites": [["W", "2a", 0, 0, 0], ["Ni", "8h", 0.333, 0.333, 0], ["Ni", "8i", 0.3345, 0, 0]], "relaxed_in": "r²SCAN", "starting_structure": "a calculated one, made by putting other elements into a structure from the Materials Project or the Crystallography Open Database and relaxing it with the learned potential PET-OMat"}, "ground_state": {"method": "r²SCAN", "program": "dft", "energy_above_hull_meV_per_atom": 19, "magnetic_order": "ferromagnetic"}, "notes_on_the_results": {"notes": ["With 2% less and more volume (steps of 0.02 in ln V), and the shape and atoms relaxed, in the same magnetic order, the pressure changes by +5.03 and −4.56 GPa, which is a bulk modulus of 240 GPa. Each 1% of volume changes a by 0.36% and c by 0.29%.", "The integral of the spin density's size, which is 0.25 μB per atom, changes by −7.36% when squeezed and by +7.29% when stretched, so d ln m/d ln V is 3.66. The net moment changes by −0.110 and +0.107 μB per formula unit.", "The remaining notes are on the crystal's structure and ground state.", "DFT often gives a metal weak moments that the real one lacks, so this one's may not be real."]}, "run_times": {"this_property": ["r²SCAN relaxation in a fixed cell, 5 runs (9 atoms, 1,029 k-points, spin-polarised): from 14 s (1 step) to 26 s (3 steps) on 16 vCPUs (AMD EPYC), summing to 96 s."]}}